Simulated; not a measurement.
{"formula": "ScHfCo4", "space_group": "F-43m", "property": "orbital make-up of the electronic states", "method": {"name": "r²SCAN, with Löwdin's projections of the states", "program": "our DFT code", "known_error": "In our tests on 61 crystals, our DFT code and VASP agreed within 0.05 eV on a centre and 1 point on a share nine times in ten, but another choice of orbitals often changes a share by 10 to 60% of itself, and typically moves a centre by 0.1 eV, or by 0.3 for an early metal's d and 0.7 for a metal's p."}, "notes": ["Our DFT code projects the states on free atoms' orbitals, made orthogonal by Löwdin's method, and our own script averages over energy, so counts and shares are approximate.", "A shell's centre is the mean energy of the middle 80% of its filled states, over all its element's atoms, and its marks are the means around their 10% and 90% points. Its count includes its share of the bonds, so a formally empty shell has one too.", "Energies are from the Fermi level, and states are counted down to −12 eV, or −17 for Sc 3d and Hf 5d. A shell may have gaps between its marks, so its centre is a mean and needn't be a level. Weight in a distant band can pull a mark far out, and the centre too.", "Densities of states are of both spins, and are converged to about 5%, except beside narrow peaks and in dips. Those at the Fermi level are averaged over about 0.1 eV, so beside a steep edge they take in its tail.", "The rest of the states lies in shells that aren't named, such as most elements' outer s, or in no orbital, as between the atoms. Most metals' empty p shells aren't projected on, so their neighbours' counts and shares take in part of that weight.", "The d shell of Sc is wide enough to take in part of the neighbours' states, so its weight in the filled states and at the Fermi level can be too high.", "These states are calculated without spin–orbit coupling, which would split Hf 5d.", "The remaining notes are on the crystal's structure and ground state.", "r²SCAN puts the magnetic metals Cr, Fe and Co too low in energy beside many of their compounds, so one that has been made can seem unstable, most of all where that element is among its competing phases.", "r²SCAN can give a metal moments that are too large, or that the real one lacks, and can choose the wrong order."], "values": {"filled_shells": {"Sc 3d": {"electrons_per_atom": 2.0, "centre_eV": -2.32, "lower_mark_eV": -4.6, "upper_mark_eV": -0.5}, "Hf 5d": {"electrons_per_atom": 3.2, "centre_eV": -2.62, "lower_mark_eV": -4.7, "upper_mark_eV": -0.7}, "Co 3d": {"electrons_per_atom": 7.8, "centre_eV": -2.42, "lower_mark_eV": -4.1, "upper_mark_eV": -0.8}}, "states_at_the_fermi_level_per_eV_per_atom": 0.92, "mean_states_per_eV_per_atom_in_ranges_from_the_fermi_level": {"−1.5 to 0 eV": 0.97, "−0.3 to 0 eV": 1.13, "0 to 0.3 eV": 0.56, "0 to 1.5 eV": 1.11}, "shares_at_the_fermi_level_percent": {"Co 3d": 63, "Hf 5d": 11, "Sc 3d": 10, "the rest": 16}, "states_at_the_fermi_level_per_eV_per_atom_of_its_element": {"Sc 3d": 0.54, "Hf 5d": 0.61, "Co 3d": 0.88}}, "structure": {"cell": {"a": 6.882}, "sites": [["Sc", "4a", 0, 0, 0], ["Hf", "4c", 0.25, 0.25, 0.25], ["Co", "16e", 0.6249, 0.6249, 0.6249]], "relaxed_in": "r²SCAN", "starting_structure": "a calculated one from the Alexandria database"}, "ground_state": {"method": "r²SCAN", "program": "our DFT code", "energy_above_hull_meV_per_atom": 18, "magnetic_order": "ferromagnetic"}, "notes_on_the_results": {"notes": ["Within 1.5 eV of the Fermi level the density of states, per eV and atom and averaged over about 0.1 eV, is highest (1.86) at +0.85 eV. Within 1.5 eV of the Fermi level it is lowest (0.41) at +0.30 eV."]}, "run_times": {"this_property": ["Our DFT code, r²SCAN single point with density of states (6 atoms, 9×9×9 k-mesh, 17×17×17 k-mesh for the density of states, spin-polarised): 72 s on 4 vCPUs (AMD EPYC)."]}}